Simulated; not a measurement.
{"formula": "Zn4TeSe3", "space_group": "P-43m", "property": "doping limits", "method": {"name": "r²SCAN+rVV10 supercells of the charged native defects, at one k-point, corrected for their size, and set against HSE06's band edges, with the energies of some that come near setting a limit from a larger supercell of 96 atoms", "program": "VASP 6.6.1, with our DFT code for the band edges and the permittivity, and pydefect 0.10.1 for the correction", "known_error": "Where two crystals' limits differed by 0.75 eV or more, the one with the lower value had reached the higher measured carrier density in 26 of 26 p-type pairs, mostly against three oxides, and 36 of 47 n-type ones, and in wide gaps the limits can be too hopeful by 0.7 eV or more."}, "notes": ["The limits are from vacancies of Zn, Te and Se; interstitial Zn, Te and Se; the antisites Se on Zn, Te on Zn, Zn on Se and Zn on Te. Net charges are in brackets, with any spin. With its electrons paired, each is taken at its usual charges, or, if it has none, at growing charges of both signs, up to one that is too great for it, and beyond 4 only as far as its ions' full charges lead. Unpaired electrons are tried where one of those states has a level for them. A listed state needn't be the defect's stable one anywhere in the gap, and at a high charge may include carriers that the host traps beside it. The supercell has 48 atoms, and its images lie 10.0 Å apart. There, at one mean-value k-point, away from Γ, VASP relaxed 63 defect structures with PBEsol, and then, with r²SCAN+rVV10, each defect's best at each charge that it held. A relaxation stops, often at its first step in the second functional, once it is predicted to gain under 4 meV more in the first or 8 meV in the second, and that gain is counted. One that runs out of steps may have up to 50 meV left. The size correction (after Kumagai and Oba) uses a static permittivity of 9.7.", "A limit is the Fermi level at which the first of these native defects costs nothing, and says nothing of whether a dopant dissolves or is shallow.", "The remaining notes are on the crystal's structure and ground state.", "The gap in r²SCAN+rVV10 is typically 20 to 30% too narrow, by our tests.", "With spin–orbit coupling a gap in r²SCAN+rVV10 is usually too narrow, so it needn't be nearer the real one than the gap without."], "caution": "Some of these results are doubtful; see the notes after them.", "values": {"host_band_gap_eV": 2.13, "p_type_limit_above_valence_band_eV": -0.36, "n_type_limit_below_conduction_band_eV": -0.09, "growth_for_these_limits": "the best for each doping"}, "structure": {"cell": {"a": 5.754}, "sites": [["Zn", "4e", 0.2591, 0.2591, 0.2591], ["Te", "1a", 0, 0, 0], ["Se", "3c", 0, 0.5, 0.5]], "relaxed_in": "r²SCAN+rVV10", "starting_structure": "an ordered model of a disordered alloy, made by putting other elements into a structure from the Materials Project or the Crystallography Open Database and relaxing it with the learned potential PET-OMat"}, "ground_state": {"method": "r²SCAN+rVV10", "program": "our DFT code", "energy_above_hull_meV_per_atom": 20, "magnetic_order": "none"}, "notes_on_the_results": {"notes": ["Aligned by the mean electrostatic potential, HSE06's valence-band top lies 0.30 eV below r²SCAN+rVV10's, and its conduction-band bottom 0.26 eV above r²SCAN+rVV10's, whose gap is 1.57 eV with the supercell's settings. These values leave out spin–orbit coupling, which narrows the ground state's gap by 0.17 eV. The chemical potentials are bounded by the crystal's competing phases, calculated in our DFT code with r²SCAN+rVV10 at 0 K. Any lower form of its own formula is ignored. These energies put the crystal 20 meV per atom above its competing phases of other formulas, which is within the functional's error, so it is taken as level with them, which narrows the chemical potentials' range or fixes them.", "With r²SCAN+rVV10, VASP also relaxed the defects that come within 0.2 eV of setting a limit in a larger supercell, of 96 atoms whose images lie 14.1 Å apart, and corrected them likewise. That changed their energies by −0.03 eV for interstitial Zn (2+), +0.02 eV for the Se vacancy (2+) and −0.05 eV for the Zn vacancy (2−). The results include those changes, while the structures and the other defects' energies are the first cell's. The first cell alone gave a p-type limit of −0.37 eV and an n-type limit of −0.12 eV. In our tests, doubling the cell once more moved such defects' pinning levels by 0.03 eV on average, either way, and by 0.16 at most.", "p-type limit: −0.36 eV, counted from the valence-band top into the gap, and so inside the band. Only with the Fermi level there would interstitial Zn (2+) cost nothing. This is with chemical potentials, counted from the elements at 0 K, of −1.07 eV for Zn, 0.00 eV for Te and −0.59 eV for Se, in equilibrium with elemental Te, solid ZnSe from the Materials Project and solid ZnTe from the Materials Project.", "In that growth, with the Fermi level at the valence-band top, the formation energies, in the order in which the donors would pin it, are 0.72 eV for interstitial Zn (2+), 1.08 eV for the Se vacancy (2+), 1.22 eV for Te on Zn (2+), 1.39 eV for the Te vacancy (2+), 3.39 eV for Zn on Se (4+), 2.12 eV for Se on Zn (2+), 3.25 eV for Zn on Se (3+, spin 1/2), 2.73 eV for Zn on Se (2+), 2.99 eV for Zn on Te (2+), 1.59 eV for Te on Zn (+, spin 1/2), 2.24 eV for Se on Zn (+, spin 1/2), 2.48 eV for interstitial Zn (+, spin 1/2), 3.44 eV for Zn on Se (+, spin 1/2), 3.45 eV for the Te vacancy (+, spin 1/2) and 3.90 eV for Zn on Te (+, spin 1/2). Where a defect costs more at a greater charge, by these energies it never takes that charge with the Fermi level in the gap. Interstitial Zn (2+) has 3 Se at 2.49 Å, 1 Te at 2.63 Å and 5 Zn at 2.95 to 3.03 Å.", "n-type limit: −0.09 eV, counted from the conduction-band bottom into the gap, and so inside the band. Only with the Fermi level there would the Zn vacancy (2−) cost nothing. By HSE06's edges that is too near the edge to tell whether n-type doping is hindered. This is with chemical potentials, counted from the elements at 0 K, of 0.00 eV for Zn, −1.07 eV for Te and −1.66 eV for Se, in equilibrium with elemental Zn, solid ZnSe from the Materials Project and solid ZnTe from the Materials Project.", "In that growth, with the Fermi level at the conduction-band bottom, the formation energies, in the order in which the acceptors would pin it, are 0.18 eV for the Zn vacancy (2−), 1.21 eV for the Se vacancy (2−), 2.44 eV for the Se vacancy (3−, spin 1/2), 1.87 eV for the Te vacancy (2−), 2.97 eV for the Te vacancy (3−, spin 1/2), 4.89 eV for Zn on Se (4−), 4.96 eV for Zn on Te (4−), 3.72 eV for Zn on Se (3−, spin 1/2), 2.48 eV for Zn on Se (2−), 3.92 eV for Zn on Te (3−, spin 1/2), 2.74 eV for Zn on Te (2−), 1.50 eV for the Zn vacancy (−, spin 1/2), 3.56 eV for interstitial Se (2−), 1.81 eV for the Se vacancy (−, spin 1/2), 1.96 eV for Zn on Se (−, spin 1/2), 2.20 eV for the Te vacancy (−, spin 1/2), 4.45 eV for interstitial Te (2−), 2.49 eV for Zn on Te (−, spin 1/2), 4.18 eV for interstitial Te (−, spin 1/2) and 4.26 eV for interstitial Se (−, spin 1/2). Where a defect costs more at a greater charge, by these energies it never takes that charge with the Fermi level in the gap. Around the Zn vacancy (2−), its 3 nearest Se (at first 2.46 Å away) move about 0.1 Å inwards, and its nearest Te (at first 2.58 Å away) moves about 0.3 Å inwards.", "Se on Zn (4+), Se on Zn (3+), Te on Zn (4+), Te on Zn (3+), Zn on Te (4+) and Zn on Te (3+) are left out, since each doesn't hold that charge here, and takes electrons from the valence band or from distant atoms. Whether a defect holds a charge was tested only in PBEsol or r²SCAN, so a state that is left out might be held with the Fermi level between r²SCAN's band edge and HSE06's. The p-type limit lies beyond r²SCAN's own band edge, so such a state could pin the Fermi level sooner."]}, "run_times": {"this_property": ["Our DFT code, r²SCAN single point, 2 runs (8 atoms): 8 s (54 k-points) and 8 s (256 k-points) on 4 vCPUs (AMD EPYC).", "Our DFT code, r²SCAN single point with band energies, 3 runs (8 atoms): from 7 s (54 k-points, bands at 3 k-points) to 10 s (54 k-points, bands at 36 k-points) on 4 vCPUs (AMD EPYC), summing to 25 s.", "Our DFT code, HSE06 single point (8 atoms, 54 k-points): 17 s on 16 vCPUs (AMD EPYC).", "Our DFT code, r²SCAN DFPT Γ-point phonons, permittivity and Born charges with their ground state (8 atoms, 5×5×5 k-mesh, 7×7×7 k-mesh for the density and further k-points of its own for the field's response): 40 s on 16 vCPUs (AMD EPYC).", "pydefect, finite-size charge corrections, 101 runs: 2 to 5 s each on 4 vCPUs, summing to 3.9 min.", "Its runs, timed or not, include those on the perfect crystal, and any on an element, but not those behind its hull of competing phases."]}}